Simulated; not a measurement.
{"formula": "La3PdAu2Hg2In", "space_group": "Amm2", "property": "optical response and colour of a metal", "method": {"name": "r²SCAN", "program": "dft", "known_error": "In our tests on 21 metals, its reflectance near 633 nm missed the measured one by 4 percentage points in the median, but by 19 to 28 in copper, TiN and AuAl₂, and in an earlier test by 38 in VN."}, "notes": ["The spectrum is that of independent particles, without local fields or spin–orbit coupling. The free electrons' damping isn't calculated, but taken as 0.1 eV. The transitions between bands are smeared by 0.1 eV, and their lifetimes, which would smooth peaks and dips, are left out.", "A reflectance is a flat surface's at normal incidence, and the colour is that of its mirror reflection in daylight. They and ε are means over polarisations. The film is free-standing and has that mean ε, and the sunlight is AM1.5G. The sphere is far smaller than the wavelength, and a value for a range is a mean over photon energy.", "r²SCAN puts the filled d bands of Au too high, so any transitions from them begin too low, in a true metal by some tenths of an eV. r²SCAN misplaces the f levels of La, so the transitions from or to them are unreliable.", "The lowest plasmon is taken as the first energy at which ε₁ rises through zero with an ε₂ under 2, or under 5 if that zero is sharp. The strongest peak of energy loss can lie far higher. Over 8 eV ε₁ often grazes zero, so the plasmon can be many eV wide, and another zero could have counted. Its energy hasn't been tested against measurement."], "values": {"unscreened_plasma_energy_of_free_electrons_eV": 3.63, "least_unscreened_plasma_energy_over_polarisations_eV": 3.17, "polarisation_of_plasmon_and_onset": "along a", "lowest_plasmon_eV": 10.71, "interband_onset_eV": null, "reflectance_percent": {"450 nm": 46, "550 nm": 53, "633 nm": 61, "650 nm": 63}, "permittivity_at_633_nm": {"ε1": -8.0, "ε2": 15}, "interband_ε2": {"0.5 eV": 73, "0.75 eV": 40, "1 eV": 29, "1.25 eV": 23, "1.5 eV": 31, "2 eV": 14, "3 eV": 10, "5 eV": 6.5}, "plasmonic_quality_−ε1/ε2_at_633_nm": 0.52, "colour_CIELAB": {"L*": 79, "a*": 2, "b*": 8, "C*": 9}, "sunlight_absorbed_by_an_opaque_piece_percent": 40, "daylight_through_a_10_nm_film_percent": 32, "width_of_hyperbolic_range_eV": 0.0, "absorption_of_a_small_sphere_in_water_um2_per_um3": {"400 to 700 nm": 22, "700 to 1350 nm": 5.1}, "mean_interband_ε2_from_800_to_2500_nm": 35}, "structure": {"cell": {"a": 4.054, "b": 13.962, "c": 7.892}, "sites": [["La", "2a", 0, 0, 0], ["La", "4d", 0, 0.205, 0.4074], ["Pd", "2a", 0, 0, 0.5953], ["Au", "4e", 0.5, 0.1615, 0.1124], ["Hg", "4e", 0.5, 0.1282, 0.7306], ["In", "2b", 0.5, 0, 0.3618]], "relaxed_in": "r²SCAN", "starting_structure": "a calculated one from the Open Quantum Materials Database"}, "ground_state": {"method": "r²SCAN", "program": "dft", "energy_above_hull_meV_per_atom": 0, "magnetic_order": "none"}, "notes_on_the_results": {"notes": ["The free electrons' plasma energy is 3.63 eV (4.2 along a, 3.2 along b and 3.4 along c). The plasmon is given for light polarised along a, where the crystal conducts best. That polarisation's ε₁ first rises through zero at 1.20 eV, but with an ε₂ of 21 that is too damped to count as a plasmon. The lowest zero that is sharp, or has little loss, is the plasmon at 10.71 eV.", "Up to 8 eV, the mean ε₂ of the transitions between bands has a local peak of 32 at 1.5 eV. For light polarised along a, the ε₂ of the transitions between bands is already over 1 at 0.3 eV, the lowest energy that is looked at, so no onset is given. A clear window, in which it stays under 1 just above the plasmon, is looked for only where the plasmon lies under 5 eV.", "At 633 nm, depending on the polarisation, it reflects 57% along a, 62% along b and 65% along c, a contrast of 8 points.", "The absorption of a small sphere of it in water has no strong, clear peak between 0.5 and 5 eV, but rises to 76 μm² per μm³ by 5 eV. The sphere's plasmon needs ε₁ near −3.5 and a small ε₂.", "From 2.82 eV to 3.60 eV, ε₁ is negative for one polarisation and positive for another, and that is the widest of several such stretches. But to count as hyperbolic it has to be larger in size than ε₂ in both, and no such range is 0.05 eV wide. Within that stretch it comes nearest at 3.22 eV, where ε is 1.5 + 8.9i along a, −1.7 + 10i along b and −1.7 + 9.5i along c."]}, "run_times": {"this_property": ["r²SCAN single point with independent-particle optics (9 atoms, 256 k-points, 178 bands, k·p interpolation between the k-points): 95 s on 4 vCPUs (AMD EPYC)."]}}